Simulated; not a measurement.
{"formula": "Y2GeO5", "space_group": "C2/c", "property": "refractive index and optical absorption", "method": {"name": "r²SCAN by independent particles, moved to HSE06's gap, without excitons, local fields, phonons or spin–orbit coupling", "program": "dft", "known_error": "In our tests on 54 crystals with direct gaps over 1.2 eV, it missed the refractive index measured below the gap by 3% on average, while Abbe numbers were about a quarter too high, and absorption near the edge was often only half the measured."}, "notes": ["The remaining notes are on the crystal's structure and ground state.", "The gap in r²SCAN is typically 20 to 30% too narrow, by our tests."], "structure": {"cell": {"a": 14.876, "b": 6.838, "c": 10.467, "beta": 121.89}, "sites": [["Y", "8f", 0.0351, 0.2422, 0.4649], ["Y", "8f", 0.1376, 0.1278, 0.8371], ["Ge", "8f", 0.1848, 0.4056, 0.3084], ["O", "8f", 0.0168, 0.0973, 0.8972], ["O", "8f", 0.0842, 0.4953, 0.1341], ["O", "8f", 0.1167, 0.2029, 0.3232], ["O", "8f", 0.1965, 0.1542, 0.6757], ["O", "8f", 0.2043, 0.4258, 0.9458]], "relaxed_in": "r²SCAN", "starting_structure": "a measured one from the Crystallography Open Database"}, "values": {"refractive_index_at_long_wavelengths": 1.81, "electronic_permittivity": 3.29, "refractive_index_at_589_nm": 1.84, "refractive_index_at_589_nm_by_polarisation": {"along b": 1.82, "perpendicular to the ab plane": 1.84, "along a": 1.85}, "birefringence_at_long_wavelengths": 0.024, "birefringence_at_589_nm": 0.025, "abbe_number": 50, "onset_of_direct_absorption_at_1_per_μm_eV": 6.13, "onset_above_band_gap_eV": 0.27, "onset_of_direct_absorption_at_10_per_μm_eV": 6.86, "direct_absorption_at_589_nm_per_μm": 0, "efficiency_of_an_ideal_solar_cell_0.5_μm_thick_by_direct_absorption_percent": 0.0}, "measured": ["Measured on Y2GeO5 (phase not stated): refractive index 1.848."], "ground_state": {"method": "r²SCAN", "program": "dft", "energy_above_hull_meV_per_atom": 0, "magnetic_order": "none"}, "notes_on_the_results": {"notes": ["Every transition is moved up by 1.05 eV, which makes the least direct gap 5.86 eV, as in HSE06. That is also its band gap.", "The transition across r²SCAN's least direct gap, at Γ, is weak: its Kane energy 2|p|²/m is 0.70 eV, as a mean over polarisations. The first transition at that point whose mean Kane energy is 1 eV or more lies 0.27 eV higher.", "Some polarisation reaches 1 per μm at 5.92 eV, and at 6.28 eV all of them do, a spread of 0.36 eV.", "Up to 13 eV, the mean ε₂, smoothed, has peaks of 4.8 at 9.0 eV and 4.4 at 11.3 eV.", "The onsets share the error of HSE06's gap. In our tests on crystals other than halides to which it gave 4 to 6 eV, HSE06 missed 14 measured band gaps by 0.4 eV on average, nearly always too narrow, and 28 edges of absorption by as much, either way."]}, "run_times": {"this_property": ["HSE06 single point with band energies (32 atoms, 12 k-points, bands at 2 k-points): 3.0 min on 16 vCPUs (AMD EPYC).", "r²SCAN single point with independent-particle optics, 2 runs (32 atoms, 45 k-points): 35 s (1 k-point for the optics, 101 empty bands) and 7.7 min (137 empty bands) on 16 vCPUs.", "Together these used 3.0 vCPU-hours."]}}